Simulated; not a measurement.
{"formula": "LiCa3OsO6", "space_group": "R-3c", "property": "the elastic constants, and the bulk, shear and Young's moduli, in a hybrid", "method": {"name": "small strains in a hybrid, starting from the crystal as relaxed in PBE0", "program": "dft", "run_in": "PBE0", "as_run": ["The DFT code strained the relaxed crystal in PBE0. Its stresses aren't corrected for its coarse k-mesh, since we make no such correction for a magnetic insulator."], "in_general": "The crystal is strained slightly along each independent direction, in the hybrid that relaxed it and its own magnetic order. Each cell's atoms are relaxed on a coarse k-mesh, and r²SCAN's change of stress on a fine one corrects for that, except in a magnetic or correlated insulator, or where a strain nearly closes r²SCAN's gap. The moduli are Hill's means at 0 K. The DFT code relaxes the crystal and each strained cell's atoms, and gives the stresses. Our own scripts combine them and fit the constants."}, "notes": ["The DFT code strained the relaxed crystal in PBE0. Its stresses aren't corrected for its coarse k-mesh, since we make no such correction for a magnetic insulator."], "structure": {"cell": {"a": 9.263, "c": 10.736}, "sites": [["Li", "6a", 0, 0, 0.25], ["Ca", "18e", 0.352, 0, 0.25], ["Os", "6b", 0, 0, 0], ["O", "36f", 0.0294, 0.184, 0.3943]], "relaxed_in": "PBE0", "starting_structure": "a measured one from the Crystallography Open Database"}, "values": {"bulk_modulus_in_GPa": 110, "shear_modulus_in_GPa": 61, "Young's_modulus_in_GPa": 154}, "notes_on_the_results": {"notes": ["Elastic constants in GPa (atoms relaxed under strains of about 1%, x along a and y in the plane of a and b): C₁₁ = 185, C₁₂ = 87.2, C₁₃ = 55.7, C₃₃ = 221, C₄₄ = 65.2, C₁₄ = 1.7.", "A polycrystal, by Hill's mean: bulk modulus 110 GPa, shear modulus 60.8 GPa, Young's modulus 154 GPa, Poisson's ratio 0.27."]}, "run_times": {"this_calculation": ["PBE0 relaxation in a fixed cell for the elastic constants, 5 runs (22 atoms, 3×3×3 k-mesh, spin-polarised): from 32 s (2 steps) to 5.7 min (4 steps) on 16 vCPUs, summing to 13 min."]}}